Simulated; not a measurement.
{"formula": "BiSbS3", "space_group": "C2/m", "property": "band gap", "method": {"name": "HSE06, without phonons or spin–orbit coupling, but for the values that name the coupling", "program": "dft", "known_error": "In our tests on 56 compounds of Tl, Pb or Bi, HSE06 without spin–orbit coupling missed the measured gap by 0.5 eV on average, and was usually too wide."}, "notes": ["HSE06's band edges were sought on its k-mesh, at points where the ground state's bands lie at or near their edges, and where its own levels pointed to a narrower gap. So a place that symmetry doesn't fix is usually taken from those bands, and is only rough.", "The change that spin–orbit coupling makes to the gap is from HSE06 made self-consistent with it.", "In our tests on 16 gaps under 4 eV, HSE06 with the coupling was 0.2 eV narrower than measured on average, and it can be 1 eV narrower in an ionic crystal.", "Coordinates of k are in the reciprocal axes of the conventional cell."], "caution": "The crystal's structure or ground state is in some doubt; see the notes after the results.", "values": {"band_gap_eV": 1.18, "gap_type": "indirect", "valence_top_at": "zone-boundary point k = (0, 0, 0.5)", "conduction_bottom_at": "near k = (0.99, 0.43, −0.49)", "least_direct_gap_eV": 1.43, "least_direct_gap_at": "zone-boundary point k = (0, 0, 0.5)", "band_gap_with_spin_orbit_eV": 1.02, "least_direct_gap_with_spin_orbit_eV": 1.16}, "structure": {"cell": {"a": 17.034, "b": 3.859, "c": 7.879, "beta": 99.75}, "sites": [["Bi", "4i", 0.2234, 0, 0.2393], ["Sb", "4i", 0.4461, 0, 0.3], ["S", "4i", 0.0275, 0, 0.2209], ["S", "4i", 0.1825, 0, 0.5975], ["S", "4i", 0.3396, 0, 0.0383]], "relaxed_in": "r²SCAN+rVV10", "starting_structure": "a calculated one from the Alexandria database"}, "ground_state": {"method": "r²SCAN+rVV10", "program": "dft", "energy_above_hull_meV_per_atom": 89, "band_gap_eV": 0.91, "band_gap_with_spin_orbit_eV": 0.8, "magnetic_order": "none"}, "notes_on_the_results": {"notes": ["The remaining notes are on the crystal's structure and ground state.", "Another structure of this formula, one from the Materials Project in space group Pnma, lies 87 meV per atom below the crystal."]}, "run_times": {"this_property": ["HSE06 single point with band energies, 2 runs (10 atoms): 22 s (25 k-points, bands at 4 k-points) and 38 s (80 k-points, bands at 9 k-points) on 16 vCPUs.", "HSE06+SOC single point with band energies (10 atoms, 25 k-points, bands at 4 k-points): 2.4 min on 16 vCPUs (Intel Xeon).", "Together these used 54 vCPU-minutes."]}}